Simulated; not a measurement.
{"formula": "C6H16Br4Cu2N2", "space_group": "P2_1/c", "property": "Bader charges", "method": {"name": "r²SCAN+rVV10, with Bader's analysis of the density", "program": "our DFT code", "known_error": "In our tests on over 100 crystals, our DFT code's and VASP's mean charges of an element differed by 0.01 e in the median, and by about 0.3 e at most, in perchlorates, where our DFT code's match a calculation with all the electrons."}, "notes": ["Sites are numbered by element in the order of the structure's list, and are given only where an element's atoms differ by 0.05 e or more.", "A Bader charge is not an oxidation state: in a salt it's usually smaller, and in an alloy it also counts how the atoms share the space.", "Our own script averages the atoms' charges, and gives any maximum of the density on a bond between two like atoms of a non-metal or metalloid to those atoms.", "The remaining notes are on the crystal's structure and ground state.", "r²SCAN binds monovalent Cu in halides too weakly against divalent Cu and the metal, by 0.3 to 0.5 eV for each Cu atom in our tests against measurement. So it makes the real CuCl, CuBr and CuI unstable, and halides with less Cu too stable.", "r²SCAN+rVV10 puts Cu's and Ag's filled d levels too high, so such a compound's gap is typically 0.6 to 1.1 eV too narrow, and can close."], "structure": {"cell": {"a": 8, "b": 7.673, "c": 11.877, "beta": 117.08}, "sites": [["N", "4e", 0.1717, 0.0918, 0.0377], ["H", "4e", 0.0127, 0.5996, 0.6546], ["H", "4e", 0.0571, 0.7481, 0.4871], ["H", "4e", 0.1089, 0.2109, 0.173], ["H", "4e", 0.1666, 0.6109, 0.2813], ["H", "4e", 0.2422, 0.2003, 0.0295], ["H", "4e", 0.2706, 0.0091, 0.1041], ["H", "4e", 0.3124, 0.0601, 0.8716], ["H", "4e", 0.3254, 0.6484, 0.4413], ["Cu", "4e", 0.4986, 0.5164, 0.1148], ["C", "4e", 0.0324, 0.1505, 0.0803], ["C", "4e", 0.0812, 0.0025, 0.9116], ["C", "4e", 0.231, 0.5523, 0.375], ["Br", "4e", 0.2198, 0.0418, 0.4166], ["Br", "4e", 0.4543, 0.7186, 0.7242]], "relaxed_in": "r²SCAN+rVV10", "starting_structure": "a measured one from the Crystallography Open Database"}, "values": {"mean_charges_e": {"N": -1.11, "H": 0.17, "Cu": 0.51, "C": 0.17, "Br": -0.63}, "charges_of_unlike_sites_e": {"H1": 0.06, "H2": 0.09, "H3": 0.1, "H4": 0.06, "H5": 0.47, "H6": 0.47, "H7": 0.05, "H8": 0.04, "C1": 0.27, "C2": 0.29, "C3": -0.04}, "mean_basin_volumes_Å3": {"N": 10.0, "H": 5.3, "Cu": 15.3, "C": 8.1, "Br": 34.7}}, "ground_state": {"method": "r²SCAN+rVV10", "program": "our DFT code", "energy_above_hull_meV_per_atom": 77, "magnetic_order": "none"}, "run_times": {"this_property": ["Our DFT code, r²SCAN+rVV10 single point with Bader charges (60 atoms, 60 k-points): 41 s on 16 vCPUs (AMD EPYC)."]}}